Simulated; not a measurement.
{"formula": "Th2Cr2C3", "space_group": "C2/m", "property": "orbital make-up of the electronic states", "method": {"name": "r²SCAN, with Löwdin's projections of the states", "program": "our DFT code", "known_error": "In our tests on 61 crystals, our DFT code and VASP agreed within 0.05 eV on a centre and 1 point on a share nine times in ten, but another choice of orbitals often changes a share by 10 to 60% of itself, and typically moves a centre by 0.1 eV, or by 0.3 for an early metal's d and 0.7 for a metal's p."}, "notes": ["Our DFT code projects the states on free atoms' orbitals, made orthogonal by Löwdin's method, and our own script averages over energy, so counts and shares are approximate.", "A shell's centre is the mean energy of the middle 80% of its filled states, over all its element's atoms, and its marks are the means around their 10% and 90% points. Its count includes its share of the bonds, so a formally empty shell has one too.", "Energies are from the Fermi level, and states are counted down to −12 eV, or −17 for Th 6d, Cr 3d and C 2p. A shell may have gaps between its marks, so its centre is a mean and needn't be a level. Weight in a distant band can pull a mark far out, and the centre too.", "Densities of states are of both spins, and are converged to about 5%, except beside narrow peaks and in dips. Those at the Fermi level are averaged over about 0.1 eV, so beside a steep edge they take in its tail.", "The rest of the states lies in shells that aren't named, such as most elements' outer s, or in no orbital, as between the atoms. Most metals' empty p shells aren't projected on, so their neighbours' counts and shares take in part of that weight.", "The d shell of Th is wide enough to take in part of the neighbours' states, so its weight in the filled states and at the Fermi level can be too high.", "The f shell of Th is empty in the free atom, so its count is mixed in from other states, and its weight in the filled states and at the Fermi level depends much on the projection.", "These states are calculated without spin–orbit coupling, which would split Th 5f and Th 6d.", "The remaining notes are on the crystal's structure and ground state.", "r²SCAN puts the magnetic metals Cr, Fe and Co too low in energy beside many of their compounds, so one that has been made can seem unstable, most of all where that element is among its competing phases.", "r²SCAN can give a metal moments that are too large, or that the real one lacks, and can choose the wrong order."], "values": {"filled_shells": {"Th 6d": {"electrons_per_atom": 2.6, "centre_eV": null, "lower_mark_eV": null, "upper_mark_eV": -0.5}, "Th 5f": {"electrons_per_atom": 0.6, "centre_eV": -2.0, "lower_mark_eV": -6.3, "upper_mark_eV": -0.2}, "Cr 3d": {"electrons_per_atom": 4.9, "centre_eV": -2.25, "lower_mark_eV": -5.6, "upper_mark_eV": -0.4}, "C 2p": {"electrons_per_atom": 3.1, "centre_eV": -3.2, "lower_mark_eV": -4.8, "upper_mark_eV": -1.5}}, "states_at_the_fermi_level_per_eV_per_atom": 0.44, "mean_states_per_eV_per_atom_in_ranges_from_the_fermi_level": {"−1.5 to 0 eV": 0.65, "−0.3 to 0 eV": 0.65, "0 to 0.3 eV": 0.34, "0 to 1.5 eV": 0.61}, "shares_at_the_fermi_level_percent": {"Cr 3d": 48, "Th 6d": 22, "C 2p": 12, "Th 5f": 12, "the rest": 6}, "states_at_the_fermi_level_per_eV_per_atom_of_its_element": {"Th 6d": 0.34, "Th 5f": 0.18, "Cr 3d": 0.75, "C 2p": 0.12}}, "structure": {"cell": {"a": 11.842, "b": 3.439, "c": 5.688, "beta": 116.37}, "sites": [["Th", "4i", 0.398, 0, 0.1846], ["Cr", "4i", 0.1651, 0, 0.3276], ["C", "2a", 0, 0, 0], ["C", "4i", 0.2529, 0, 0.7187]], "relaxed_in": "r²SCAN", "starting_structure": "a calculated one from the Alexandria database"}, "ground_state": {"method": "r²SCAN", "program": "our DFT code", "energy_above_hull_meV_per_atom": 45, "magnetic_order": "antiferromagnetic"}, "notes_on_the_results": {"notes": ["Part of Th 6d lies far down, among the s bands, which pull its lower mark down to −9.2 eV, and can pull its centre too, which comes out at −3.10 eV, so neither is given as a value.", "Within 1.5 eV of the Fermi level the density of states, per eV and atom and averaged over about 0.1 eV, is highest (0.85) at −0.80 eV. Within 1.5 eV of the Fermi level it is lowest (0.33) at +0.20 eV."]}, "run_times": {"this_property": ["Our DFT code, r²SCAN single point with density of states (14 atoms, 11×11×11 k-mesh, 20×20×20 k-mesh for the density of states, spin-polarised): 13 min on 16 vCPUs (Intel Xeon)."]}}